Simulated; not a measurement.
{"formula": "SrHI", "space_group": "P4/nmm", "property": "refractive index and optical absorption", "method": {"name": "r²SCAN+rVV10 by independent particles, moved to HSE06's gap, without excitons, local fields, phonons or spin–orbit coupling", "program": "dft", "known_error": "In our tests on 54 crystals with direct gaps over 1.2 eV, it missed the refractive index measured below the gap by 3% on average, while Abbe numbers were about a quarter too high, and absorption near the edge was often only half the measured."}, "notes": ["Local fields would lower the index and the absorption most for light polarised perpendicular to its layers. In our tests on four layered semiconductors, that index less the one within the layers was 0.2 to 0.6 too high, so a large birefringence may be half the real one, and a small one many times too small or of the wrong sign. If p, d or f levels of I form a band edge, spin–orbit coupling mixes them, which can brighten a weak or forbidden transition, though not one that parity forbids, and can shrink the spread between polarisations.", "The onsets rest on HSE06's gap, which is too narrow in such halides, and leave out excitons, which lower a real edge and so take back part of that error. In our tests on five, that gap lay from 1.5 eV under the measured edge of absorption to 0.3 above it.", "The remaining notes are on the crystal's structure and ground state.", "The gap in r²SCAN+rVV10 is typically 20 to 30% too narrow, by our tests.", "With spin–orbit coupling a gap in r²SCAN+rVV10 is usually too narrow, so it needn't be nearer the real one than the gap without."], "caution": "Some of these results are doubtful; see the notes after them.", "values": {"refractive_index_at_long_wavelengths": 2.02, "electronic_permittivity": 4.08, "refractive_index_at_589_nm": 2.08, "refractive_index_at_589_nm_by_polarisation": {"across c": 2.08, "along c": 2.09}, "birefringence_at_long_wavelengths": 0.002, "birefringence_at_589_nm": 0.012, "abbe_number": 23, "onset_of_direct_absorption_at_1_per_μm_eV": 4.9, "onset_above_band_gap_eV": 0.81, "onset_of_direct_absorption_at_10_per_μm_eV": 5.02, "direct_absorption_at_589_nm_per_μm": 0, "efficiency_of_an_ideal_solar_cell_0.5_μm_thick_by_direct_absorption_percent": 0.0}, "structure": {"origin_choice": 2, "cell": {"a": 4.303, "c": 8.381}, "sites": [["Sr", "2c", 0.25, 0.25, 0.1551], ["H", "2a", 0.75, 0.25, 0], ["I", "2c", 0.25, 0.25, 0.6678]], "relaxed_in": "r²SCAN+rVV10", "starting_structure": "a calculated one from the Materials Project"}, "ground_state": {"method": "r²SCAN+rVV10", "program": "dft", "energy_above_hull_meV_per_atom": 0, "magnetic_order": "none"}, "notes_on_the_results": {"notes": ["Every transition is moved up by 0.50 eV, which makes the least direct gap 4.20 eV, as in HSE06. The band gap in HSE06 is 4.09 eV, and without phonons nothing is absorbed between the two.", "The transition across r²SCAN+rVV10's least direct gap, at Z, is forbidden or nearly so: its Kane energy 2|p|²/m is under 0.01 eV. The first transition at that point whose mean Kane energy is 1 eV or more lies 0.94 eV higher.", "Direct absorption that is under 1 per μm, but can still matter in a thick piece, begins at the least direct gap of 4.20 eV.", "Some polarisation reaches 1 per μm at 4.87 eV, and at 4.96 eV all of them do, a spread of 0.09 eV. By axis, it is first reached at 4.96 eV across c and 4.87 eV along c.", "Up to 11 eV, the mean ε₂, smoothed, has a peak of 8.1 at 6.5 eV.", "Spin–orbit coupling, which is left out, narrows the least direct gap by 0.16 eV, and may move the onsets by as much."]}, "run_times": {"this_property": ["HSE06 single point with band energies (6 atoms, 75 k-points, bands at 3 k-points): 11 s on 16 vCPUs (AMD EPYC).", "r²SCAN+rVV10 single point with independent-particle optics, 2 runs (6 atoms, 100 k-points): 9 s (1 k-point for the optics, 25 empty bands) and 59 s (39 empty bands) on 4 vCPUs (AMD EPYC).", "Together these used 7.5 vCPU-minutes."]}}